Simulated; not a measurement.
{"property": "how strain changes a point defect's energies", "host": "bcc Nb", "formula": "Nb", "defect": "Al on a site of Nb", "symbol": "Al_Nb", "method": "Plane-wave PAW DFT, in a supercell of 128 sites with 6×6×6 k-points, Methfessel–Paxton smearing of 0.2 eV and the defect's own symmetry, at 0 K and without vibrations, dispersion or spin–orbit coupling. It started on that site and was rattled and relaxed, and no other site was searched. PBEsol relaxed the atoms to 0.005 eV/Å without strain, and to 0.01 at each strain of the series. r²SCAN and RPBE each moved the atoms again, without strain. Each method has its own lattice and elastic constants, and its cutoff's middle is 390 eV in PBEsol, 450 eV in r²SCAN and 390 eV in RPBE. Each relaxed cell was searched for lower electronic states of that symmetry. A strained one starts from the unstrained structure and magnetic order, so another form may come lower under strain. Dipoles come from the stress less the perfect supercell's, averaged over the defect's own symmetry.", "known_error": "On about 4×4×4 k-points the main method (PBEsol, or RPBE in Fe, Co and Ni) missed 63 measured volumes of solutes and vacancies in elemental metals by just over 25% of their mean size on average, with every clear sign right, which narrowly fails a mark that was set beforehand. It was worst in iron and for both vacancies that were checked, whose contractions came out about twice the measured ones. No compound was checked. The series' departures from straight lines depend on the k-mesh, and are unsure.", "definitions": "Strain and stress are positive in tension. The conventional cell's a lies along x and its b in the plane of x and y, and tensors are listed as xx, yy, zz, yz, xz and xy. The elastic dipole is minus the formation energy's slope in the strain, with the atoms' chemical potentials fixed. The relaxation volume is that energy's slope in the pressure, where 1 Å³ is 6.24 meV/GPa. It's the crystal's change of volume at a fixed number of sites. An atom's listed neighbours are only its nearest, and may leave out bonds that are over about a tenth longer. Under biaxial strain the crystal is a film on the named plane with a free face, and under uniaxial stress a bar along the named direction with free sides, both by linear elasticity.", "notes": ["PBEsol's C44 for niobium is about half the measured one."], "host_crystal": {"space_group": "Im-3m", "a_b_c_Å": {"PBEsol": [3.271, 3.271, 3.271], "r²SCAN": [3.303, 3.303, 3.303], "RPBE": [3.329, 3.329, 3.329]}, "volume_per_atom_Å3": {"PBEsol": 17.51, "r²SCAN": 18.02, "RPBE": 18.45}, "bulk_modulus_GPa": {"PBEsol": 182, "r²SCAN": 175, "RPBE": 163}, "elastic_constants_in_PBEsol_GPa": {"C11": 265, "C12": 141, "C44": 15}}, "structure_in_PBEsol": {"point_group_within_0.04_Å": "m-3m", "in_words": "One Al has 8 Nb at 2.86 Å, and lies on a site of Nb, which in the perfect crystal has 8 neighbours at a mean 2.83 Å.", "nearest_atoms_Å": ["Al 0.00 0.00 0.00", "Nb 1.65 1.65 -1.65", "Nb -1.65 -1.65 1.65", "Nb -1.65 -1.65 -1.65", "Nb -1.65 1.65 -1.65", "Nb 1.65 1.65 1.65", "Nb 1.65 -1.65 -1.65", "Nb 1.65 -1.65 1.65", "Nb -1.65 1.65 1.65"]}, "Bader_charges_and_volumes_in_PBEsol": "Al -0.05 e and 15.1 Å³", "elastic_dipole_eV": {"PBEsol": [-2.5, -2.5, -2.5, 0.0, 0.0, 0.0], "r²SCAN": [-2.7, -2.7, -2.7, 0.0, 0.0, 0.0], "RPBE": [-2.4, -2.4, -2.4, 0.0, 0.0, 0.0]}, "relaxation_volume_Å3": {"PBEsol": -2.2, "r²SCAN": -2.5, "RPBE": -2.4}, "slopes_of_the_formation_energy": {"meV_per_%_of_biaxial_strain": {"(1 1 0)": {"PBEsol": 12, "r²SCAN": 13, "RPBE": 13}}, "meV_per_%_of_strain_under_uniaxial_stress": {"[1 0 0]": {"PBEsol": 8, "r²SCAN": 8, "RPBE": 7}}}, "agreement_of_the_methods": "Each of the defect's volumes and slopes has 3 methods. Of the 3 that aren't close to zero, they agree on every sign, and their range is a median 11% of the largest size.", "series_in_PBEsol": {"hydrostatic_pressure": {"volume_change_%": [-1.5, 0.0, 1.5], "pressure_GPa": [2.82, 0.0, -2.65], "defect": {"change_in_formation_energy_meV": [-39, 0, 35], "mean_distance_from_Al_to_its_8_nearest_Nb_Å": [2.839, 2.858, 2.876]}}, "biaxial_strain_on_(1 1 0)": {"strain_%": [-2.0, -1.0, 0.0, 1.0, 2.0], "stress_GPa": [-2.98, -1.47, 0.0, 1.09, 1.8], "volume_change_per_unit_strain": 0.49, "defect": {"change_in_formation_energy_meV": [-30, -16, 0, 7, 34], "mean_distance_from_Al_to_its_8_nearest_Nb_Å": [2.844, 2.851, 2.858, 2.862, 2.866]}}, "uniaxial_stress_along_[1 0 0]": {"strain_%": [-1.0, 0.0, 1.0], "stress_GPa": [-1.64, 0.0, 1.69], "volume_change_per_unit_strain": 0.3, "defect": {"change_in_formation_energy_meV": [-11, 0, 5], "mean_distance_from_Al_to_its_8_nearest_Nb_Å": [2.854, 2.858, 2.861]}}}, "run_times": ["PBEsol relaxation, in the DFT code (128 atoms): 105 s on 32 vCPUs (AMD EPYC).", "PBEsol relaxation and search for lower states of the perfect supercell, in the DFT code (128 atoms): 96 s on 32 vCPUs (AMD EPYC).", "PBEsol relaxation and search for lower states, in the DFT code (128 atoms): 320 s on 32 vCPUs (Intel Xeon).", "PBEsol relaxations and searches for lower states under strain of the perfect supercell, in the DFT code, 3 runs (128 atoms): 195 to 1,196 s each on 32 vCPUs (AMD EPYC).", "PBEsol relaxations and searches for lower states under strain, in the DFT code, 3 runs (128 atoms): 570 to 2,350 s each on 32 vCPUs (AMD EPYC, Intel Xeon).", "r²SCAN relaxation and search for lower states of the perfect supercell, in the DFT code (128 atoms): 121 s on 32 vCPUs (AMD EPYC).", "r²SCAN relaxation and search for lower states, in the DFT code (128 atoms): 384 s on 32 vCPUs (AMD EPYC).", "RPBE relaxation and search for lower states of the perfect supercell, in the DFT code (128 atoms): 129 s on 32 vCPUs (AMD EPYC).", "RPBE relaxation and search for lower states, in the DFT code (128 atoms): 411 s on 32 vCPUs (AMD EPYC)."]}